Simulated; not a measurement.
{"formula": "Al2V2O7", "space_group": "C2/c", "property": "orbital make-up of the electronic states", "method": {"name": "r²SCAN+U (U = 1 eV on V), with Löwdin's projections of the states", "program": "our DFT code", "known_error": "In our tests on eleven compounds of Cr to Ni, VASP's U, which acts on other orbitals than our DFT code's, gave the d states 1 to 9 points more of the valence edge, in one made the lowest empty state another band's, and moved the d states' centre up by up to 0.4 eV and the anion's p down by up to 0.6 in the five where those were compared, while another choice of orbitals often changes a share by 10 to 60% of itself."}, "notes": ["Our DFT code projects the states on free atoms' orbitals, made orthogonal by Löwdin's method, and our own script averages over energy, so counts and shares are approximate.", "A shell's centre is the mean energy of the middle 80% of its filled states, over all its element's atoms, and its marks are the means around their 10% and 90% points. Its count includes its share of the bonds, so a formally empty shell has one too.", "What a shell has below the lowest energy that is counted, as in the 2s bands of N, O and F, is left out, so its count can be short.", "Energies are from the valence-band top, and states are counted down to −12 eV. A shell may have gaps between its marks, so its centre is a mean and needn't be a level. Weight in a distant band can pull a mark far out, and the centre too.", "The U lowers the filled states of the shell that it acts on and raises the empty ones, so these figures depend on its size.", "The shares of the highest filled and the lowest empty state are means over any states that are degenerate with them. Those within 0.3 eV can differ, since a flatter band nearby can outweigh that state.", "The rest of the states lies in shells that aren't named, such as most elements' outer s, or in no orbital, as between the atoms. Most metals' empty p shells aren't projected on, so their neighbours' counts and shares take in part of that weight.", "The remaining notes are on the crystal's structure and ground state.", "r²SCAN+U can choose the wrong magnetic order, or give one to a crystal that really has none.", "A U can give moments to a compound with one d electron that really has none, as it does the metal SrVO₃, and VO₂, whose ions really pair."], "caution": "The crystal's structure or ground state is in some doubt; see the notes after the results.", "values": {"filled_shells": {"Al 3p": {"electrons_per_atom": 0.6, "centre_eV": -5.9, "lower_mark_eV": -7.0, "upper_mark_eV": -3.8}, "V 3d": {"electrons_per_atom": 3.0, "centre_eV": -4.12, "lower_mark_eV": -6.7, "upper_mark_eV": -0.3}, "O 2p": {"electrons_per_atom": 5.0, "centre_eV": -4.73, "lower_mark_eV": -7.1, "upper_mark_eV": -2.9}}, "shares_within_0.3_eV_of_the_valence_band_top_percent": {"V 3d": 71, "O 2p": 26, "Al 3p": 1, "the rest": 2}, "shares_within_0.3_eV_of_the_conduction_band_bottom_percent": {"V 3d": 70, "O 2p": 25, "Al 3p": 2, "the rest": 3}, "shares_of_the_highest_filled_state_percent": {"V 3d": 67, "O 2p": 31, "Al 3p": 1, "the rest": 2}, "shares_of_the_lowest_empty_state_percent": {"V 3d": 71, "O 2p": 22, "Al 3p": 2, "the rest": 4}, "other_spins_edge_below_the_valence_band_top_eV": 2.43, "other_spins_edge_above_the_conduction_band_bottom_eV": 0.95, "top_and_bottom_have_opposite_spins": false}, "structure": {"cell": {"a": 6.485, "b": 8.013, "c": 10.089, "beta": 106.77}, "sites": [["Al", "8f", 0.0521, 0.1713, 0.4861], ["V", "8f", 0.2353, 0.4753, 0.1984], ["O", "4e", 0, 0.5093, 0.25], ["O", "8f", 0.0496, 0.0282, 0.6267], ["O", "8f", 0.1686, 0.2943, 0.1059], ["O", "8f", 0.2243, 0.3368, 0.5905]], "relaxed_in": "r²SCAN+U (U = 1 eV on V)", "starting_structure": "a calculated one from the Alexandria database"}, "ground_state": {"method": "r²SCAN+U", "program": "our DFT code", "energy_above_hull_meV_per_atom": 84, "magnetic_order": "ferromagnetic", "kind_of_order_is_decided_in_this_method": false}, "notes_on_the_results": {"notes": ["The remaining notes are on the crystal's structure and ground state.", "The magnetic order is undecided, since the lowest states are too close to rank with confidence.", "The gap depends on the order: in r²SCAN+U and on the same k-points, another state, with opposed spins and no net moment, has a gap that is 0.19 eV wider.", "The electrons with a U may settle in several states, and this is the lowest that a search found in this cell."]}, "run_times": {"this_property": ["Our DFT code, r²SCAN+U single point with density of states (22 atoms, 108 k-points, 864-point k-mesh for the density of states, spin-polarised): 68 s on 16 vCPUs (AMD EPYC)."]}}